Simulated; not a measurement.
{"formula": "SbTe2", "space_group": "P-3m1", "property": "optical response and colour of a metal", "method": {"name": "r²SCAN+rVV10", "program": "dft", "known_error": "In our tests on 21 metals, its reflectance near 633 nm missed the measured one by 4 percentage points in the median, but by 19 to 28 in copper, TiN and AuAl₂, and in an earlier test by 38 in VN."}, "notes": ["The spectrum is that of independent particles, without local fields or spin–orbit coupling. The free electrons' damping isn't calculated, but taken as 0.1 eV. The transitions between bands are smeared by 0.1 eV, and their lifetimes, which would smooth peaks and dips, are left out.", "A reflectance is a flat surface's at normal incidence, and the colour is that of its mirror reflection in daylight. They and ε are means over polarisations. The film is free-standing and has that mean ε, and the sunlight is AM1.5G. The sphere is far smaller than the wavelength, and a value for a range is a mean over photon energy. The dip is the lowest clear local minimum from 390 to 750 nm, and its place is only rough.", "Local fields would change ε most for light polarised perpendicular to its layers.", "The lowest plasmon is taken as the first energy at which ε₁ rises through zero with an ε₂ under 2, or under 5 if that zero is sharp. The strongest peak of energy loss can lie far higher."], "values": {"unscreened_plasma_energy_of_free_electrons_eV": 4.88, "polarisation_of_plasmon_and_onset": "none, as they are those of the mean ε", "lowest_plasmon_eV": 6.62, "interband_onset_eV": null, "reflectance_percent": {"450 nm": 64, "550 nm": 55, "633 nm": 44, "650 nm": 41}, "permittivity_at_633_nm": {"ε1": 21, "ε2": 9.5}, "dip_in_reflectance": {"wavelength_nm": 740, "reflectance_percent": 25}, "interband_ε2": {"0.5 eV": 19, "0.75 eV": 49, "1 eV": 29, "1.25 eV": 13, "1.5 eV": 8.0, "2 eV": 12, "3 eV": 25, "5 eV": 3.2}, "colour_CIELAB": {"L*": 79, "a*": -5, "b*": -9, "C*": 10}, "sunlight_absorbed_by_an_opaque_piece_percent": 43, "daylight_through_a_10_nm_film_percent": 15, "width_of_hyperbolic_range_eV": 0.0, "absorption_of_a_small_sphere_in_water_um2_per_um3": {"400 to 700 nm": 6.9, "700 to 1350 nm": 9.1}, "mean_interband_ε2_from_800_to_2500_nm": 26}, "structure": {"cell": {"a": 4.123, "c": 6.481}, "sites": [["Sb", "1a", 0, 0, 0], ["Te", "2d", "1/3", "2/3", 0.2857]], "relaxed_in": "r²SCAN+rVV10", "starting_structure": "a calculated one from the Materials Project"}, "ground_state": {"method": "r²SCAN+rVV10", "program": "dft", "energy_above_hull_meV_per_atom": 64, "magnetic_order": "none"}, "notes_on_the_results": {"notes": ["The free electrons' plasma energy is 4.88 eV (4.8 across c and 4.9 along c). The mean ε₁ first rises through zero at 1.55 eV, but with an ε₂ of 7.5 that is too damped to count as a plasmon. The lowest zero that is sharp, or has little loss, is the plasmon at 6.62 eV. By axis, the lowest plasmons are: none under 8 eV (a zero at 1.59 eV is too damped) across c and 7.03 eV (a zero at 1.46 eV is too damped) along c.", "Up to 8 eV, the mean ε₂ of the transitions between bands has local peaks of 48 at 0.8 eV, 39 at 2.5 eV and 6.9 at 7.3 eV. It is already over 1 at 0.3 eV, the lowest energy that is looked at, so no onset is given. A clear window, in which it stays under 1 just above the plasmon, is looked for only where the plasmon lies under 5 eV.", "At 633 nm, depending on the polarisation, it reflects 43% across c and 46% along c, a contrast of 4 points by the unrounded values.", "Between 0.5 and 5 eV, a small sphere of it in water absorbs with its most prominent peak at 1.56 eV, where its cross-section for each volume is 18 μm² per μm³ and ε is −0.97 + 7.1i for the polarisation that absorbs most. By 5 eV that cross-section has risen further, to 134. The sphere's plasmon needs ε₁ near −3.5 and a small ε₂.", "From 6.51 eV to 7.02 eV, ε₁ is negative for one polarisation and positive for another, and that is the widest of several such stretches. But to count as hyperbolic it has to be larger in size than ε₂ in both, and no such range is 0.05 eV wide. Within that stretch it comes nearest at 6.67 eV, where ε is 0.87 + 2.4i across c and −0.94 + 2.5i along c."]}, "run_times": {"this_property": ["r²SCAN+rVV10 single point with independent-particle optics (3 atoms, 756 k-points, 27 empty bands): 5.9 min on 4 vCPUs (AMD EPYC)."]}}